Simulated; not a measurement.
{"formula": "Hg(NH2)Cl", "space_group": "Pmma", "property": "band gap under pressure", "method": {"name": "r²SCAN+rVV10, from cells of slightly less and more volume with the shape and atoms relaxed, at 0 K", "program": "dft", "known_error": "In our tests of r²SCAN on nine mostly stiff crystals without moments, the gap's dE/d ln V was on average 1.0 eV from the measured one and its dE/dP 7 meV per GPa, though a soft crystal's error per GPa can be many times that."}, "notes": ["Its molecules, chains or layers are only weakly bound to one another, so the modulus, and any slope per GPa, is rough.", "The slopes leave out spin–orbit coupling, which can change them.", "The remaining notes are on the crystal's structure and ground state.", "The gap in r²SCAN+rVV10 is typically 20 to 30% too narrow, by our tests."], "structure": {"cell": {"a": 6.742, "b": 4.363, "c": 5.079}, "sites": [["Hg", "2a", 0, 0, 0], ["N", "2e", 0.25, 0, 0.2395], ["H", "4k", 0.25, 0.1875, 0.3613], ["Cl", "2f", 0.25, 0.5, 0.7226]], "relaxed_in": "r²SCAN+rVV10", "starting_structure": "a calculated one from the Materials Project"}, "values": {"gap_slope_with_pressure_meV_per_GPa": 27.3, "gap_slope_with_log_volume_eV": -1.01, "least_direct_gap_slope_with_log_volume_eV": -1.66, "hydrostatic_bulk_modulus_GPa": 37.2}, "ground_state": {"method": "r²SCAN+rVV10", "program": "dft", "energy_above_hull_meV_per_atom": 124, "band_gap_eV": 2.94, "band_gap_with_spin_orbit_eV": 2.92, "magnetic_order": "none"}, "notes_on_the_results": {"notes": ["With 2% less and more volume (steps of 0.02 in ln V), and the shape and atoms relaxed, the pressure changes by +0.78 and −0.71 GPa, which is a bulk modulus of 37.2 GPa. Each 1% of volume changes a by 0.23%, b by 0.32% and c by 0.45%.", "The r²SCAN+rVV10 gap changes by +18 meV when squeezed and by −22 meV when stretched, so dE/d ln V is −1.01 eV and dE/dP is 27.3 meV per GPa.", "The least direct gap changes by +31 meV when squeezed and by −35 meV when stretched, so its dE/d ln V is −1.66 eV and its dE/dP is 44.6 meV per GPa."]}, "run_times": {"this_property": ["r²SCAN+rVV10 relaxation in a fixed cell, 6 runs (10 atoms, 240 k-points): from 5 s (1 step) to 10 s (4 steps) on 16 vCPUs (AMD EPYC), summing to 49 s.", "r²SCAN+rVV10 single point with band energies, 3 runs (10 atoms, 72 k-points, bands at 58 k-points): 10 to 13 s each on 4 vCPUs (AMD EPYC), summing to 35 s.", "Together these used 15 vCPU-minutes."]}}